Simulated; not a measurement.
{"formula": "HfMo2", "space_group": "Fd-3m", "property": "relaxed structure and ground state", "method": {"name": "r²SCAN", "program": "dft", "spin_orbit_shift_from": {"band gap": "r²SCAN+SOC", "formation energy": "r²SCAN+SOC"}, "in_general": "The crystal is relaxed with density functional theory in a plane-wave PAW code, using r²SCAN, a meta-GGA functional, with spin. DFT starts from a learned potential's guess (PET-MAD or PET-OMat) where that lies near the starting structure, and from the starting structure too where the guess goes far. A few collinear magnetic orders are tried wherever a moment survives, and the relaxation keeps the starting symmetry unless such an order lowers it. All this is at 0 K, for perfectly ordered crystals, without zero-point energy, spin–orbit coupling, a Hubbard U or long-range dispersion forces.", "caveats": ["In tests, the formation energies of hafnium's oxides and nitrides differed by up to 0.07 eV per atom between programs that used the same functional."]}, "structure": {"origin_choice": 2, "cell": {"a": 7.551}, "sites": [["Hf", "8a", 0.125, 0.125, 0.125], ["Mo", "16d", 0.5, 0.5, 0.5]], "relaxed_in": "r²SCAN", "starting_structure": "a measured one from the Crystallography Open Database", "before_relaxation": {"space_group": "Fd-3m", "origin_choice": 2, "cell": {"a": 7.545}, "sites": [["Hf", "8a", 0.125, 0.125, 0.125], ["Mo", "16d", 0.5, 0.5, 0.5]]}}, "values": {"volume_Å3_per_atom": 17.94, "density_g_per_cm3": 11.43, "formation_energy_eV_per_atom": -0.166, "cohesive_energy_eV_per_atom": 6.04, "band_gap_eV": 0.0, "formation_energy_with_spin_orbit_eV_per_atom": -0.168, "band_gap_with_spin_orbit_eV": 0.0, "magnetic_order": "none"}, "measured": ["Measured at an unlisted temperature: a = 7.545 Å (Rapp, Journal of the Less-Common Metals 21, 27, 1970; COD 1522747). The relaxed volume is 0.2% larger."], "notes_on_the_results": {"notes": ["Relaxed HfMo₂: space group Fd-3m, 6 atoms in the primitive cell, 17.94 Å³ per atom, 11.43 g/cm³", "Neighbours: Hf has 12 Mo at 3.13 Å and 4 Hf at 3.27 Å. Mo has 6 Mo at 2.67 Å and 6 Hf at 3.13 Å [icosahedron].", "Formation energy: −0.166 eV per atom, from hcp Hf (space group P6_3/mmc) and bcc Mo (space group Im-3m).", "Magnetism: no moments. No lower state came from starting with parallel spins.", "Band gap (r²SCAN): none, so it is a metal. The density of states at the Fermi level, averaged over about 0.1 eV, is 0.47 per eV per atom.", "In r²SCAN it is a metal with spin–orbit coupling and without it. The coupling hardly changes the density of states at the Fermi level.", "In r²SCAN the coupling lowers the formation energy by 0.002 eV per atom, to −0.168."]}, "run_times": {"this_calculation": ["r²SCAN single point, 5 runs (6 atoms): from 4 s (7×7×7 k-mesh, light settings) to 7 s (7×7×7 k-mesh, spin-polarised, light settings) on 4 vCPUs, summing to 27 s.", "r²SCAN relaxation (6 atoms, 7×7×7 k-mesh, 4 steps): 9 s on 4 vCPUs (Intel Xeon Platinum 8488C).", "r²SCAN single point with band energies (6 atoms, 432 k-points, bands at 72 k-points): 19 s on 4 vCPUs (AMD EPYC 7R43).", "r²SCAN single point with density of states (6 atoms, 6×6×6 k-mesh, 12×12×12 k-mesh for the density of states): 11 s on 4 vCPUs (Intel Xeon Platinum 8488C).", "r²SCAN+SOC single point with density of states (6 atoms, 6×6×6 k-mesh, 12×12×12 k-mesh for the density of states): 72 s on 4 vCPUs (AMD EPYC 7R43).", "Together these used 9.2 vCPU-minutes."]}}